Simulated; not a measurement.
{"formula": "Tl2Hg3S4", "space_group": "C2/c", "property": "relaxed structure and ground state", "method": {"name": "LAK", "program": "VASP 6.6.1", "in_general": "The crystal is relaxed with density functional theory in VASP, a plane-wave PAW code, using LAK, a meta-GGA functional, with spin. DFT starts from a learned potential's guess (PET-MAD or PET-OMat) where that lies near the starting structure, and from the starting structure too where the guess goes far. A few collinear magnetic orders are tried wherever a moment survives, and the relaxation keeps the starting symmetry unless such an order lowers it. All this is at 0 K, for perfectly ordered crystals, without zero-point energy, spin–orbit coupling, a Hubbard U or long-range dispersion forces. VASP gives the energies, forces and stresses, and our own optimiser moves the atoms and the cell, with the stress corrected for the finite cutoff.", "caveats": ["Spin–orbit coupling, which is left out, may narrow this gap. In our tests on 202 insulators with thallium, pooled over methods from PBE and r²SCAN to hybrids and G₀W₀, it took 0.15 eV off the gap in the median, and up to 1.0."]}, "structure": {"cell": {"a": 12.153, "b": 6.853, "c": 13.94, "beta": 111.52}, "sites": [["Tl", "8f", 0.1944, 0.0569, 0.0625], ["Hg", "4e", 0, 0.096, 0.25], ["Hg", "8f", 0.0608, 0.4137, 0.6542], ["S", "8f", 0.0655, 0.3178, 0.4163], ["S", "8f", 0.1715, 0.1424, 0.7452]], "relaxed_in": "LAK", "starting_structure": "a measured one from the Crystallography Open Database", "before_relaxation": {"space_group": "C2/c", "cell": {"a": 11.493, "b": 6.695, "c": 12.937, "beta": 114.98}, "sites": [["Tl", "8f", 0.174, 0.0785, 0.0494], ["Hg", "4e", 0, 0.1252, 0.25], ["Hg", "8f", 0.0616, 0.3869, 0.6522], ["S", "8f", 0.0871, 0.3527, 0.4256], ["S", "8f", 0.1787, 0.1093, 0.7566]]}}, "values": {"volume_Å3_per_atom": 30.0, "density_g_per_cm3": 7.0, "formation_energy_eV_per_atom": -0.259, "band_gap_eV": 2.1, "least_direct_gap_eV": 2.34, "magnetic_order": "none"}, "measured": ["Measured at an unlisted temperature: a = 11.493 Å, b = 6.695 Å, c = 12.937 Å and β = 114.98° (Johnsen et al., Chemistry of Materials, 2011; COD 4000817). The relaxed volume is 19.7% larger. In the measured cell, the relaxed fractional coordinates put the farthest atom 0.33 Å from its measured place."], "notes_on_the_results": {"notes": ["Relaxed Tl₂Hg₃S₄: space group C2/c, 18 atoms in the primitive cell, 30.00 Å³ per atom, 7.00 g/cm³", "Neighbours: Tl has 4 S (1 at 2.99, 1 at 3.26 and 2 at 3.30 Å) and 1 Tl at 3.69 Å [TlS₄, all to one side, with angles of 76 to 166°; 1 more S at 3.73 Å]. Hg1 has 4 S (2 at 2.64 and 2 at 2.67 Å) [HgS₄ tetrahedron, angles 104 to 113°]. Hg2 has 2 S at 2.37 Å (170° apart) [2 more S at 3.40 to 3.41 Å]. S1 has 2 Hg at 2.37 and 2.64 Å (98° apart) and 2 Tl at 3.26 and 3.30 Å. S2 has 2 Hg at 2.37 and 2.67 Å (101° apart) and 2 Tl at 2.99 and 3.30 Å. The shortest Hg–Hg distance is 3.49 Å and Tl–Hg 3.98 Å.", "Formation energy: −0.259 eV per atom, from hcp Tl (space group P6_3/mmc), fcc Hg (space group Fm-3m, not its usual form) and orthorhombic S₈ (space group Fddd).", "Magnetism: no moments survive from a start with parallel spins.", "Band gap (LAK): 2.10 eV, indirect, from a point near k = (1, 0.2, 0) to Γ. The least direct gap is 2.34 eV, at a point near k = (0, 0.08, 0). Spin–orbit coupling, which is left out, may narrow this gap. In our tests on 202 insulators with thallium, pooled over methods from PBE and r²SCAN to hybrids and G₀W₀, it took 0.15 eV off the gap in the median, and up to 1.0. Here k is in the reciprocal axes of the conventional cell."]}, "run_times": {"this_calculation": ["VASP, LAK single point (18 atoms, 15 k-points, spin-polarised, light settings): 12 min on 4 vCPUs (AMD EPYC).", "The learned potential PET-OMat, finite-difference Hessian to precondition DFT's relaxation, 3 runs (18 atoms): 10 s each on 4 vCPUs (AMD EPYC), summing to 30 s.", "VASP, LAK relaxation, 3 runs (18 atoms): from 6.2 min (15 k-points, 3 steps) to 22 min (15 k-points, 9 steps) on 16 vCPUs (AMD EPYC), summing to 39 min.", "VASP, LAK single point with band energies (18 atoms, 24 k-points, bands at 83 k-points): 18 min on 16 vCPUs (Intel Xeon).", "Together these used 16 vCPU-hours."]}}